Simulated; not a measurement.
{"formula": "AgCu2O4", "space_group": "I4_1/a", "property": "Bader charges", "method": {"name": "r²SCAN, with Bader's analysis of the density", "program": "our DFT code", "known_error": "In our tests on over 100 crystals, our DFT code's and VASP's mean charges of an element differed by 0.01 e in the median, and by about 0.3 e at most, in perchlorates, where our DFT code's match a calculation with all the electrons."}, "notes": ["A Bader charge is not an oxidation state: in a salt it's usually smaller, and in an alloy it also counts how the atoms share the space.", "Our own script averages the atoms' charges, and gives any maximum of the density on a bond between two like atoms of a non-metal or metalloid to those atoms.", "Electrons between the atoms, as in an electride, count as an atom's unless the density has a maximum there.", "The remaining notes are on the crystal's structure and ground state.", "r²SCAN binds monovalent Cu in oxides too weakly against divalent Cu and the metal, by about 0.1 eV for each Cu atom in our test against measurement. So it makes Cu₂O unstable against CuO and Cu, though the real one is stable."], "caution": "The crystal's structure or ground state is in some doubt; see the notes after the results.", "values": {"mean_charges_e": {"Ag": 1.17, "Cu": 1.21, "O": -0.9}, "mean_basin_volumes_Å3": {"Ag": 14.0, "Cu": 9.1, "O": 10.8}}, "structure": {"origin_choice": 2, "cell": {"a": 5.465, "c": 10.087}, "sites": [["Ag", "4a", 0, 0.25, 0.125], ["Cu", "8d", 0, 0, 0.5], ["O", "16f", 0.1911, 0.0265, 0.3508]], "relaxed_in": "r²SCAN", "starting_structure": "a calculated one from the Alexandria database"}, "ground_state": {"method": "r²SCAN", "program": "our DFT code", "energy_above_hull_meV_per_atom": 59, "magnetic_order": "none"}, "notes_on_the_results": {"notes": ["The remaining notes are on the crystal's structure and ground state.", "By the formula's charges, there are holes on its Cu, its Ag or its anions, which r²SCAN may spread too far. So the real crystal may have moments or a gap, as most other salts with such holes do in our calculations."]}, "run_times": {"this_property": ["Our DFT code, r²SCAN single point with Bader charges (14 atoms, 600 k-points): 11 s on 16 vCPUs (Intel Xeon)."]}}